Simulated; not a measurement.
{"material": "amorphous Al₆₁Mg₂₃Sr₁₆ oxynitride with 47% N", "nominal_atomic_percent": {"Al": 29.66, "Mg": 11.18, "N": 24.15, "O": 27.23, "Sr": 7.78}, "how_its_cells_were_made": "The learned potential PET-MAD-S 1.6 cooled 6 melts of about 101 atoms (starting temperature 3400 to 3700 K) at 75 to 81 K/ps, with its pressure corrected to DFT's, to 45% of their starting temperature, and then to 300 K in a few ps. VASP, in r²SCAN+rVV10 without spin, then relaxed each glass's atoms and volume at 0 K. Springs kept the hot anions from pairing. So fast a quench leaves more disorder than a real glass has, and the composition may really crystallise or unmix.", "cell": "Number 6 of 6. One cell's values scatter about the glass's.", "atoms_in_the_cell": {"Al": 31, "Mg": 11, "N": 25, "O": 28, "Sr": 8}, "structure": {"method": "A learned potential's quench, last relaxed in r²SCAN+rVV10 by our DFT code.", "cubic_cell_side_angstrom": 10.882, "positions_angstrom": {"Al": [[6.25, 0.02, 0.73], [3.2, 1.87, 4.96], [7.3, 0.56, 6.43], [1.77, 6.8, 10.42], [0.67, 4.57, 8.77], [9.56, 8.21, 0.89], [2.48, 0.34, 2.74], [0.33, 8.04, 5.07], [5.6, 5.9, 7.6], [2.42, 6.0, 6.37], [7.09, 5.3, 1.89], [0.45, 10.88, 1.07], [10.28, 1.26, 7.54], [3.43, 0.65, 0.37], [10.08, 4.26, 2.42], [6.56, 4.26, 10.12], [3.13, 8.99, 0.19], [0.28, 1.99, 3.97], [8.82, 6.71, 3.78], [7.6, 5.52, 6.11], [1.26, 3.0, 6.23], [8.89, 7.18, 8.63], [3.6, 8.16, 7.94], [9.08, 3.92, 8.16], [4.99, 2.87, 1.77], [9.09, 2.81, 5.26], [7.32, 1.41, 8.82], [6.06, 2.76, 6.11], [2.2, 4.55, 3.56], [6.57, 8.5, 6.9], [1.11, 1.35, 9.35]], "Mg": [[4.18, 5.6, 0.96], [7.6, 2.53, 3.02], [9.01, 9.93, 9.65], [9.24, 9.64, 6.68], [1.53, 10.83, 6.16], [0.98, 8.93, 8.09], [9.55, 2.57, 10.47], [6.89, 8.09, 2.6], [9.52, 5.7, 10.77], [10.55, 5.74, 6.58], [1.23, 7.01, 2.21]], "N": [[1.8, 2.97, 4.35], [8.99, 4.31, 6.32], [2.49, 8.23, 9.45], [0.67, 0.08, 8.13], [7.25, 9.71, 5.75], [3.65, 1.58, 1.96], [7.82, 3.13, 9.33], [10.67, 1.84, 5.8], [1.95, 5.06, 9.99], [1.43, 4.61, 7.04], [9.62, 2.81, 3.41], [6.02, 1.48, 7.47], [2.15, 10.25, 1.12], [6.07, 4.53, 6.51], [4.02, 6.65, 7.0], [2.81, 1.71, 9.88], [8.63, 0.48, 7.77], [4.67, 10.13, 10.88], [7.32, 6.91, 7.45], [8.9, 8.03, 2.59], [8.51, 7.87, 10.3], [7.48, 1.86, 5.06], [9.89, 5.56, 8.7], [10.69, 2.82, 8.63], [3.02, 0.1, 4.46]], "O": [[9.96, 6.82, 5.06], [6.64, 9.88, 2.14], [9.87, 8.52, 8.06], [5.53, 5.49, 9.3], [7.37, 0.26, 10.23], [2.61, 1.88, 6.66], [3.52, 4.41, 2.36], [2.76, 5.8, 4.64], [1.18, 7.3, 6.47], [5.84, 6.59, 1.87], [5.29, 8.85, 8.06], [6.29, 3.93, 2.64], [0.17, 7.14, 0.52], [9.93, 9.93, 0.76], [7.25, 6.43, 4.56], [2.93, 7.24, 0.98], [0.16, 1.36, 0.02], [2.78, 9.38, 6.92], [0.76, 5.11, 2.71], [10.69, 9.68, 5.41], [5.11, 3.77, 0.21], [1.33, 8.17, 3.67], [0.61, 0.69, 2.78], [4.77, 2.59, 4.86], [7.59, 5.21, 0.26], [8.7, 5.31, 2.69], [10.16, 4.0, 0.71], [6.38, 1.58, 1.7]], "Sr": [[3.35, 8.49, 4.76], [6.11, 7.84, 10.27], [3.68, 3.7, 8.66], [1.77, 3.28, 0.82], [5.54, 0.37, 3.8], [5.07, 5.17, 4.33], [4.02, 0.23, 8.2], [9.15, 10.29, 3.45]]}}, "density": {"method": "The volume that VASP's r²SCAN+rVV10 gave after the learned potential's quench.", "known_error": "It was 4% from the measured density (root mean square) in 45 oxide glasses and dense films.", "g_per_cm3": 3.35}, "thermal_conductivity": {"method": "Calculated by the harmonic theory of Allen and Feldman, in r²SCAN+rVV10 without spin, by our plane-wave PAW DFT code. That relaxed the cell's atoms again at its volume, to 0.003 eV/Å, and found its force constants by perturbation theory, at 500 eV and Γ. They were interpolated to 4×4×4 wavevectors, with the long-ranged forces of the Born charges. A mode's diffusivity sums its couplings to the others by the heat flux, and we gave that sum's delta function a Gaussian's standard deviation of 1.3 meV, which is four spacings of the lower half of the modes. The modes have Bose–Einstein statistics, and the structure is frozen at every temperature. Anharmonicity, the long free paths of sound waves, any electrons' heat and a film's interfaces are left out.", "known_error": "It usually reads low, and it failed its check on films. For about 55 bulk oxide glasses at room temperature, it gave a median 0.8 of the measured value, and 0.65 to 1.1 for eight in ten. About a quarter of those were measured as diffusivities, which we multiplied by our own heat capacities. For 19 oxide and nitride films the median was 0.8 too, but that range was 0.5 to 1.6, and it predicted the changes between one laboratory's films no better than assuming none. In–Zn and In–Ga–Zn oxides read 0.45 to 0.75, and no oxide of Hf or Zr could be checked. Other temperatures are nearly unchecked, and the cold values can be much lower still, as Si₃N₄'s was at 100 K.", "at_300_k_w_per_m_k": 1.05, "along_x_y_and_z_at_300_k_w_per_m_k": [1.04, 1.07, 1.04], "by_temperature_w_per_m_k": {"100 K": 0.436, "150 K": 0.67, "200 K": 0.841, "250 K": 0.964, "300 K": 1.05, "400 K": 1.16, "500 K": 1.22, "600 K": 1.26}}, "dielectric_response": {"method": "Perturbation theory in r²SCAN+rVV10 by our DFT code, on a shifted 2×2×2 mesh, with the ions' part from the harmonic modes at Γ. One soft mode can dominate that part in a cell.", "known_error": "These weren't themselves checked against measurements. In 356 oxide cells both constants were a median 2% above those of a method in VASP, whose static constant erred by about 25% against measured oxides. That one was 1.6 to 1.8 times too high for five of nine films with much La or Zr, and only 0.4 to 0.6 of the four highest measured constants, those of Nb₂O₅, SrTa₂O₆, LaLuO₃ and a bismuth borate.", "electronic_dielectric_constant": 3.65, "static_dielectric_constant": 10.8, "mean_born_charges_e": {"Al": 2.43, "Mg": 2.02, "N": -2.38, "O": -2.05, "Sr": 2.41}}, "run_times": ["r²SCAN+rVV10 relaxation, perturbation theory with a field and Allen–Feldman sums in our DFT code (103 atoms): 729 s on 16 vCPUs (AMD EPYC)."]}